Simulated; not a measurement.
{"formula": "K2ThSeS2", "space_group": "C2/m", "property": "point defect", "of": {"defect": "F on S's site"}, "method": {"name": "HSE06 supercell at one k-point, with the atoms held where r²SCAN+rVV10 left them after a search in PBEsol, and corrected for its size", "program": "VASP 6.6.1, with our DFT code for the band gap and the permittivities, and pydefect 0.10.1 for the correction"}, "notes": ["Charges from +1 to −1 were calculated, in a supercell of 48 atoms whose images lie 11.7 Å apart. There, at one mean-value k-point, away from Γ, VASP relaxed ten defect structures with PBEsol, and then, with r²SCAN+rVV10, the best at each charge that the defect held. A relaxation stops, often at its first step in the second functional, once it is predicted to gain under 4 meV more in the first or 8 meV in the second, and that gain is counted. One that runs out of steps may have up to 50 meV left. The size correction (after Kumagai and Oba) uses a static permittivity of 7.9 to 12.6 by axis.", "Only the nearest neighbours are listed, so longer bonds may be left out.", "The remaining notes are on the crystal's structure and ground state.", "The gap in r²SCAN+rVV10 is typically 20 to 30% too narrow, by our tests."], "caution": "Some of these results are doubtful; see the notes after them.", "structure": {"cell": {"a": 7.461, "b": 12.997, "c": 7.827, "beta": 109.2}, "sites": [["K", "2a", 0, 0, 0], ["K", "2d", 0, 0.5, 0.5], ["K", "4g", 0, 0.3378, 0], ["Th", "4h", 0, 0.1721, 0.5], ["Se", "4i", 0.2124, 0, 0.7196], ["S", "8j", 0.2424, 0.1845, 0.291]], "relaxed_in": "r²SCAN+rVV10", "starting_structure": "a calculated one, made by putting other elements into a structure from the Materials Project or the Crystallography Open Database and relaxing it with the learned potential PET-OMat"}, "values": {"host_band_gap_eV": 3.66, "stable_charges": [1, 0], "further_charges_may_be_stable": true, "transition_levels": [{"charges": "+1/0", "above_valence_band_eV": null, "below_conduction_band_eV": null}]}, "ground_state": {"method": "r²SCAN+rVV10", "program": "our DFT code", "energy_above_hull_meV_per_atom": 6, "magnetic_order": "none"}, "notes_on_the_results": {"notes": ["VASP then ran HSE06 on two of the defect's structures and on the perfect cell, with the atoms held. Those are the states that were stable in r²SCAN or might become so, and the hybrid hasn't tested any other charge. The valence-band top is the perfect cell's highest level, moved by r²SCAN's step from its k-point to the true top, and the gap of 3.7 eV is HSE06's by our DFT code. These values leave out spin–orbit coupling, which narrows the ground state's gap by 0.06 eV.", "As the Fermi level rises through the gap, the defect's charge goes from +1 to 0. (+1/0) isn't settled: at a charge of 0, the study in r²SCAN, with self-interaction taken out, traps its electron, and the hybrid binds it less than that study does, and by under 0.6 eV if at all, on a structure from that study. It isn't known whether the defect can turn negative.", "Counting from the valence-band top, the study from r²SCAN+rVV10's energies, in the same gap, has (+1/0) at 3.16 eV. That study's energy at a charge of 0 isn't plain r²SCAN's, whose self-interaction tends to spread a carrier. The trapped electron's energy is taken from its orbital, as calculated in the same structure without that carrier.", "At a charge of +1, it has 2 Th at 2.44 to 2.47 Å and 2 K at 3.23 to 3.30 Å, where S had 2 Th at 2.79 to 2.81 Å and 3 K at 3.12 to 3.39 Å (of which 1 K is now 4.21 Å away), and lies 0.6 Å off the site.", "In HSE06 some of the charge is in a band at a charge of 0, so that state is left out.", "With self-interaction taken out, the study in r²SCAN traps an electron 0.51 eV from the conduction-band bottom, at a charge of 0. Methods can differ by half an eV or more on such a carrier, even on one structure.", "Much of the conduction-band bottom lies on Th, whose 5f levels r²SCAN+rVV10 misplaces, so the defect's levels are less sure than usual. At a charge of −1 the extra electrons spread widely from each of the search's usual starting structures that settled in PBEsol, whose conduction band lies too low. So four distorted starting structures were relaxed again at a k-point where that band lies 0.27 eV higher. The lowest structure that kept those electrons localised gave no such state back at the usual k-point, with its atoms held. A DX centre isn't ruled out.", "These further numbers aren't settled. A state at a charge of 0 isn't counted, since some of the charge is in a band. If it is counted, then by HSE06's own states, at +1 and 0, (+1/0) lies 0.10 eV below the conduction-band bottom. The energy of so spread an electron depends on the cell. At its one k-point, the perfect crystal's lowest empty level lies 0.16 eV above the conduction-band bottom, and the electron gains up to 0.09 eV by exchange with itself.", "No starting structure put a second electron into the first one's distortion, so a state with two may lie lower than any here, which would deepen its level or add one.", "HSE06 often makes so wide a gap too narrow, by a few tenths of an eV or, in the widest, by over 2 eV, so levels may lie further from one edge or both than is given, and one just inside the true gap may be missed."], "on_the_method": {"known_error": "Twenty donors' levels were 0.13 eV from measured ones on average, but the eight deeper than 0.1 eV were 0.3 off and the worst 1.2."}}, "run_times": {"this_property": ["Our DFT code, r²SCAN single point, 2 runs (12 atoms): 9 s (3×3×3 k-mesh) and 28 s (108 k-points) on 4 vCPUs (Intel Xeon).", "Our DFT code, r²SCAN single point with band energies (12 atoms, 3×3×3 k-mesh, bands at 69 k-points): 14 s on 16 vCPUs (Intel Xeon).", "Our DFT code, r²SCAN single point with band energies, 2 runs (12 atoms): 16 s (3×3×3 k-mesh, bands at 10 k-points) and 23 s (4×4×4 k-mesh, bands at 4 k-points) on 4 vCPUs (Intel Xeon).", "Our DFT code, HSE06 single point with band energies (12 atoms, 20 k-points, bands at 1 k-point): 59 s on 16 vCPUs (Intel Xeon).", "Our DFT code, r²SCAN DFPT Γ-point phonons, permittivity and Born charges with their ground state (12 atoms, 3×3×3 k-mesh, further k-points of its own for the field's response): 19 s on 16 vCPUs (AMD EPYC).", "pydefect, finite-size charge corrections, 17 runs: 2 to 3 s each on 4 vCPUs, summing to 42 s.", "Its runs, timed or not, include those on the perfect crystal, and the semilocal search for the defect's structures."]}}